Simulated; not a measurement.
{"step": "HCO* → CH* + O*", "face": "CoSi₂(111)", "about": "Part of a network of reactions for the thermal atomic layer deposition of CoSi2 on itself. The slab was cut from the crystal at rev-vdW-DF2's lattice (a = 5.349 Å), and is 10.7 Å thick, with its lowest 50% of atoms held and Si outermost. In rev-vdW-DF2 it had the lowest surface energy of 18 endings of 9 low-index faces that aren't polar, each in its smallest cell, at chemical potentials midway between those of the film's equilibria with its two neighbouring solids. In rev-vdW-DF2's tests of this slab with Cl, CO and an adatom, a finer k-mesh than the energies' moved an energy of adsorption by up to 0.02 eV (1.6%), a wider cell (where the site was the same) by 0.01 eV (1.2%), and more held layers by 0.09 eV (7.5%), where the percentages are of those energies' mean size.", "method": "Plane-wave PAW DFT in our DFT code. rev-vdW-DF2 made the structures and vibrations, from starts that learned potentials proposed, and r²SCAN+rVV10, optB88-vdW and RPBE are single points on those structures. optB88-vdW is close kin to rev-vdW-DF2, so their agreement shows little, and RPBE has no dispersion, so it binds large fragments too weakly. A star marks what is adsorbed. Each fragment is alone in its cell on a clean face, where a film that grows is crowded and rough. Energies are electronic, with no zero-point energy unless they say so. The slab is Co36Si72, with its lowest 54 atoms held, in a cell of 1.12 nm² by 27.5 Å, with a dipole correction. Its k-mesh is 2×2 shifted for structures and 3×3 shifted for energies, which are extrapolated from a Gaussian smearing of 0.2 eV. Each energy had a search for lower electronic states. rev-vdW-DF2's also tested for a magnet, and the other methods have spin only where it found one. Wavenumbers are with the slab held still, so by the reduced mass the stretch of a bond to one of its atoms is too low, by up to about half where that atom is much the lighter. Reactants and products are each at their lowest found, and apart, from runs that aren't among those timed here. Atoms count as bonded within 1.22 times the sum of their covalent radii plus 0.1 Å, and hollows of different stacking aren't told apart.", "search": "The learned potential PET-MAD began 18 scans and 40 guesses with the bonds half made, and refined the lowest, which it also tried at 24 other places. Another learned potential climbed from 32 copies of the lowest tops. DFT tried 2 of the lowest paths, and a lower one may exist. Moves between sites and conformers are taken to be faster than the step. One calculator jumped between all these structures, which is the likely cause of any warning on its trajectory's energy.", "known_errors": ["Against 15 barriers of small molecules on Ru, Rh, Ir and NiAl, derived from measurements (three are those of functionals that match molecular beams, one of them RPBE), the mean absolute error was 0.41 eV (46% of the mean size) in rev-vdW-DF2, 0.50 (55%) in r²SCAN+rVV10, 0.35 (39%) in optB88-vdW and 0.16 (18%) in RPBE. On average rev-vdW-DF2 put the 7 from the gas 0.56 eV (77%) too low, the 5 splittings on the surface 0.29 eV (31%) too low and the 3 recombinations 0.28 eV (22%) too high. In rev-vdW-DF2, 29 differences between them of over 0.2 eV (0.87 on average) were 58% off, and 86% had the right sign. So rev-vdW-DF2 missed our pass mark (0.2 eV and 25%, with differences under 50% off and 85% right in sign). RPBE met it. Trends between faces are barely tested. No measured case had a halogen, a precursor or a large ligand, or was on Mo or a silicide.", "A random 162 steps were searched again on PET-MAD alone, about three times as hard and from another seed. In rev-vdW-DF2 its top was over 0.1 eV lower (about 14% of a typical barrier) in 24, and that much higher in 11. Only 10 of the lower ones were converged saddles that lead to the products, and those were at most 0.5 eV lower.", "As a test of the program alone, VASP made r²SCAN+rVV10 single points on the same structures for 1099 steps of smaller fragments without spin. Its barriers differed from our DFT code's by a mean 0.004 eV (0.6% of their mean size), and by at most 0.03."], "outcome": "The top is a saddle that was converged on DFT's forces, with a negative curvature along its mode. DFT relaxations from its two sides gave the structures before and after it. Those could stop at 0.05 eV/Å, so either may be a shelf and no true minimum.", "top_above_the_reactants_eV": {"rev-vdW-DF2": 1.02, "r²SCAN+rVV10": 1.09, "optB88-vdW": 0.96, "RPBE": 1.08, "range": "0.13 eV, 13% of their mean size (0.13 eV without RPBE)"}, "reaction_energy_eV": {"rev-vdW-DF2": 0.34, "r²SCAN+rVV10": 0.28, "optB88-vdW": 0.31, "RPBE": 0.5, "range": "0.22 eV, 62% of their mean size (0.06 eV without RPBE)", "signs": "agree"}, "rates": {"about": "By transition-state theory, at kT/h over the highest in free energy of the top and the two sides, with no tunnelling, diffusion or count of equivalent paths. Where two fragments meet, a constant is per site, and is to be multiplied by both coverages. The adsorbate's atoms vibrate harmonically on a rigid slab, with imaginary modes and those under 50 cm⁻¹ raised to that, which understates the entropy of what is loosely bound.", "°C": [200, 300, 400], "forward": {"rev-vdW-DF2_zero_point_change_to_the_top_eV": -0.06, "rev-vdW-DF2_prefactor_over_the_top_at_300_°C_per_s": "4.6e+12", "log10_rate_constant_per_s": {"rev-vdW-DF2": [2.4, 4.2, 5.5], "r²SCAN+rVV10": [1.6, 3.6, 5.0], "optB88-vdW": [3.0, 4.7, 5.9], "RPBE": [1.7, 3.7, 5.0], "range": [1.4, 1.1, 0.9], "range_without_RPBE": [1.4, 1.1, 0.9]}}, "backward": {"rev-vdW-DF2_zero_point_change_to_the_top_eV": -0.03, "rev-vdW-DF2_prefactor_over_the_top_at_300_°C_per_s": "7.4e+12", "log10_rate_constant_per_s": {"rev-vdW-DF2": [6.0, 7.2, 8.1], "r²SCAN+rVV10": [4.5, 6.0, 7.1], "optB88-vdW": [6.2, 7.4, 8.2], "RPBE": [7.0, 8.0, 8.8], "range": [2.5, 2.0, 1.7], "range_without_RPBE": [1.7, 1.4, 1.1]}}}, "in_rev-vdW-DF2": {"apart": {"HCO*": "C to 1 Co and 1 Si; O to 1 Si", "CH*": "C to 2 Co and 2 Si", "O*": "O to 1 Co and 1 Si"}, "along_the_path": {"before": {"eV_against_the_top_on_the_structures_mesh": -1.03, "parting_C1–O3_Å": 1.32, "bonded": "C to 1 Co and 1 Si; O to 1 Si"}, "top": {"eV_against_the_top_on_the_structures_mesh": 0.0, "parting_C1–O3_Å": 1.96, "bonded": "C to 1 Co and 2 Si; O to 1 Co and 1 Si"}, "after": {"eV_against_the_top_on_the_structures_mesh": -0.46, "parting_C1–O3_Å": 3.03, "bonded": "C to 1 Co and 1 Si; O to 1 Co and 1 Si"}}, "at_the_top": {"bonds_to_the_slab_Å": {"C1–Co(s)": [1.89], "C1–Si(s)": [1.9, 2.33], "O3–Si(s)": [1.67], "O3–Co(s)": [2.14]}, "own_bonds_Å": {"C1–H2": 1.09}, "bader_charge_e": -1.9, "bader_charges_e": {"C1": -0.81, "H2": 0.1, "O3": -1.19}, "work_function_eV": {"clean": 5.15, "with_it": 5.04}, "d_band_centre_of_the_bonded_atoms_when_clean_eV": -1.26, "largest_move_of_a_slab_atom_Å": 0.27, "wavenumbers_cm-1": "328i 217 300 440 593 664 770 956 3074", "structure_Å": "C1 0.00 0.00 1.05; H2 0.17 -0.32 2.08; O3 -1.85 -0.62 1.17; Co(s) 0.57 -0.60 -0.65; Si(s) 0.43 1.65 0.21; Si(s) -1.24 -1.70 0.06; Co(s) -3.13 -0.42 -0.53"}}, "run_times": ["a search for a fragment's poses with the learned potential PET-MAD (111 atoms): 509 s on 16 vCPUs (AMD EPYC).", "a search for a step's saddles with the learned potential PET-MAD (111 atoms): 859 s on 16 vCPUs (AMD EPYC).", "rev-vdW-DF2 search for a saddle and its ends in our DFT code, with the learned potential PET-MAD choosing the steps (111 atoms): 894 s on 16 vCPUs (AMD EPYC).", "rev-vdW-DF2 relaxation of a slab in our DFT code (108 atoms): 32 s on 16 vCPUs (AMD EPYC).", "rev-vdW-DF2 single point on a slab in our DFT code, with a search for lower electronic states, 3 runs (108 to 111 atoms): 19 to 372 s each on 16 vCPUs (AMD EPYC).", "r²SCAN+rVV10 single point on a slab in our DFT code, with a search for lower electronic states, 2 runs (108 to 111 atoms): 115 to 214 s each on 16 vCPUs (AMD EPYC).", "optB88-vdW single point on a slab in our DFT code, with a search for lower electronic states, 2 runs (108 to 111 atoms): 45 to 47 s each on 16 vCPUs (AMD EPYC).", "RPBE single point on a slab in our DFT code, with a search for lower electronic states, 2 runs (108 to 111 atoms): 34 to 59 s each on 16 vCPUs (AMD EPYC).", "searches for saddles and their ends with a learned potential, and not DFT (111 atoms): 20 s on one shared H100.", "rev-vdW-DF2 force constants of an adsorbate by finite differences in our DFT code (111 atoms): 404 s on 16 vCPUs (AMD EPYC)."]}